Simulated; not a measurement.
{"formula": "Nb6InSn", "space_group": "Pm-3", "property": "relaxed structure and formation energy", "method": {"name": "r²SCAN", "program": "dft", "known_error": "On alloys and other crystals with few anions or none in our tests, it missed measured formation enthalpies by 0.05 eV per atom and volumes by 1.5% on average. Its competing phases and elements may have used one too. Put on one zero, their energies agreed within 0.13 meV per atom in nine of ten, but about one magnetic run in fifty ended in another state."}, "notes": ["A learned potential took the relaxation's first steps, and DFT finished it. No distortion of lower symmetry was looked for, except any that an order of spins or orbitals brings, so the crystal may be unstable against one.", "The values with spin–orbit coupling rest on a further run, with no atom moved and the spins started along c. All the others leave it out.", "The hull is built from a list of measured and predicted phases of these elements, in the same method. Most of those were relaxed by a learned potential and then loosely by DFT, which in a few left the potential's cell as it was.", "In our tests the cohesive energies of 22 transition metals missed by 0.4 eV per atom on average, and a compound carries its elements' errors in proportion.", "The states at the Fermi level are averaged over about 0.1 eV.", "The formation energy is relative to bcc Nb, tetragonal In and grey Sn.", "r²SCAN puts grey tin, the reference for Sn, about 0.1 eV per atom too far below white tin, the metal (against the real difference in Mehl et al., arXiv:2010.07168). So a metal's formation energy can be about 0.1 eV too high for each Sn atom, as our fit to measured intermetallics also finds, with a wide scatter. That changes its energy above the hull only where elemental Sn is a competing phase."], "caution": "Some of these results are doubtful; see the notes after them.", "values": {"formation_energy_eV_per_atom": -0.136, "energy_above_hull_meV_per_atom": 20, "cohesive_energy_eV_per_atom": 5.67, "band_gap_eV": 0.0, "states_at_fermi_level_per_eV_per_atom": 1.49, "unenhanced_sommerfeld_coefficient_mJ_per_K2_per_mol_of_atoms": 3.5, "density_g_per_cm3": 8.79, "volume_Å3_per_atom": 18.68, "magnetic_order": "ferromagnetic", "kind_of_order_is_decided_in_this_method": false, "net_moment_μB_per_formula_unit": 1.12, "formation_energy_with_spin_orbit_eV_per_atom": -0.138, "band_gap_with_spin_orbit_eV": 0.0, "dimensions_of_bonding": 3, "is_polar": false, "nearest_neighbours_Å": {"Nb–Nb": 2.63, "Nb–Sn": 2.96, "Nb–In": 2.97}, "neighbours": {"Nb": "10 Nb (1 at 2.63, 1 at 2.67 and 8 at 3.25 Å), 2 Sn at 2.96 Å and 2 In at 2.97 Å", "In": "12 Nb at 2.97 Å [icosahedron]", "Sn": "12 Nb at 2.96 Å [icosahedron]"}, "lowest_mixture_of_other_formulas": [{"formula": "Nb3In", "space_group": "P4/mmm", "share_of_atoms": 0.5, "formation_energy_eV_per_atom": -0.085, "structure_is_from": "Alexandria"}, {"formula": "Nb3Sn", "space_group": "Pm-3n", "share_of_atoms": 0.5, "formation_energy_eV_per_atom": -0.226, "structure_is_from": "the Materials Project"}], "energy_above_that_mixture_meV_per_atom": 20}, "structure": {"cell": {"a": 5.307}, "sites": [["Nb", "6f", 0.2518, 0, 0.5], ["In", "1a", 0, 0, 0], ["Sn", "1b", 0.5, 0.5, 0.5]], "relaxed_in": "r²SCAN", "before_relaxation": {"source": "a calculated one, made by putting other elements into a structure from the Materials Project or the Crystallography Open Database and relaxing it with the learned potential PET-OMat", "space_group": "Pm-3", "cell": {"a": 5.333}, "sites": [["Nb", "6f", 0.2518, 0, 0.5], ["In", "1a", 0, 0, 0], ["Sn", "1b", 0.5, 0.5, 0.5]]}}, "notes_on_the_results": {"notes": ["Learned potentials relaxed some other structures of this formula and put them higher, and DFT didn't calculate them, so one may still be lower. The nearest is in space group Amm2, and is estimated to lie about 20 meV per atom higher.", "The relaxed crystal is itself among the listed phases, one from our own calculations.", "The magnetic order is undecided, since the lowest states are too close to rank with confidence. DFT often gives a metal weak moments that the real one lacks, so this one's may not be real.", "Its states at the Fermi level have no value with spin–orbit coupling, since the ground state and the further runs with it and without it don't all have the same net moment, which may or may not be the coupling's doing.", "The moments vanish in a run with spin–orbit coupling, so the magnetic order that is given may exist only without it."]}, "run_times": {"relaxation_and_ground_state": ["The learned potential PET-MAD, first guess at the structure, which DFT may not use (8 atoms): 13 s on 4 vCPUs (AMD EPYC).", "r²SCAN single point, 8 runs (8 atoms): from 7 s (250 k-points, light settings) to 58 s (250 k-points, spin-polarised, light settings) on 4 vCPUs (AMD EPYC), summing to 2.4 min.", "r²SCAN single point, 3 runs (16 atoms, spin-polarised, light settings): from 9 s (5×5×5 k-mesh) to 20 s (128 k-points) on 16 vCPUs (AMD EPYC), summing to 40 s.", "r²SCAN relaxation, 2 runs (8 atoms, 250 k-points, spin-polarised, 5 steps): 9 to 12 s each on 16 vCPUs (AMD EPYC).", "r²SCAN single point with band energies (8 atoms, 686 k-points, bands at 98 k-points, spin-polarised): 17 s on 16 vCPUs (AMD EPYC).", "r²SCAN single point with density of states, 2 runs (8 atoms, 128 k-points, 1,024-point k-mesh for the density of states, spin-polarised): 23 to 28 s each on 4 vCPUs (AMD EPYC).", "r²SCAN+SOC single point with density of states (8 atoms, 128 k-points, 1,024-point k-mesh for the density of states): 2.9 min on 16 vCPUs (AMD EPYC).", "Together these used 81 vCPU-minutes."]}}